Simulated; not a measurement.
{"formula": "VPt3", "space_group": "I4/mmm", "property": "a calculation that gave no result", "of": "relaxed structure and ground state", "method": {"name": "optB86b-vdW", "program": "VASP 6.6.1", "in_general": "The crystal is relaxed with density functional theory in VASP, a plane-wave PAW code, using optB86b-vdW, a nonlocal van der Waals functional, with spin. DFT starts from a learned potential's guess (PET-MAD or PET-OMat) where that lies near the starting structure, and from the starting structure too where the guess goes far. A few collinear magnetic orders are tried wherever a moment survives, and the relaxation keeps the starting symmetry unless such an order lowers it. All this is at 0 K, for perfectly ordered crystals, without zero-point energy, spin–orbit coupling or a Hubbard U. VASP gives the energies, forces and stresses, and our own optimiser moves the atoms and the cell, with the stress corrected for the finite cutoff."}, "notes": ["Its times may leave out other runs that it had begun."], "structure": {"relaxed_in": null, "starting_structure": "a measured one from the Crystallography Open Database", "before_relaxation": {"space_group": "I4/mmm", "cell": {"a": 3.861, "c": 7.824}, "sites": [["V", "2a", 0, 0, 0], ["Pt", "2b", 0, 0, 0.5], ["Pt", "4d", 0, 0.5, 0.25]]}}, "notes_on_the_results": {"notes": ["The electrons settled in another state when the bands were calculated."]}, "run_times": {"this_calculation": ["The learned potential PET-OMat, first guess at the structure, which DFT may not use (4 atoms): 9 s on 4 vCPUs (Intel Xeon).", "VASP, optB86b-vdW single point, 12 runs: from 28 s (4 atoms, 400 k-points, light settings) to 15 min (8 atoms, 1,000 k-points, spin-polarised) on 16 vCPUs, summing to 45 min.", "The learned potential PET-OMat, finite-difference Hessian to precondition DFT's relaxation, 3 runs (4 atoms): 8 to 9 s each on 4 vCPUs (Intel Xeon), summing to 26 s.", "VASP, optB86b-vdW relaxation, 3 runs (4 atoms, spin-polarised, 3 steps): from 5.2 min (400 k-points) to 9.8 min (2,000 k-points) on 16 vCPUs, summing to 24 min.", "VASP, optB86b-vdW single point with band energies, 3 runs (8 atoms, 1,000 k-points, bands at 185 k-points, spin-polarised): 17 to 28 min each on 16 vCPUs, summing to 63 min.", "Together these used 35 vCPU-hours."]}}